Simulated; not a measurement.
{"formula": "C13H21NO3", "space_group": "P2_1", "property": "band gap under pressure", "method": {"name": "r²SCAN+rVV10, from cells of slightly less and more volume with the shape and atoms relaxed, at 0 K", "program": "dft", "known_error": "In our tests of r²SCAN on nine mostly stiff crystals without moments, the gap's dE/d ln V was on average 1.0 eV from the measured one and its dE/dP 7 meV per GPa, though a soft crystal's error per GPa can be many times that."}, "notes": ["Its molecules, chains or layers are only weakly bound to one another, so the modulus, and any slope per GPa, is rough.", "The remaining notes are on the crystal's structure and ground state.", "In a crystal of molecules, the gap in r²SCAN+rVV10 was typically 35 to 45% narrower than by G₀W₀ in our tests."], "caution": "Some of these results are doubtful; see the notes after them.", "structure": {"cell": {"a": 6.32, "b": 9.071, "c": 10.902, "beta": 95.68}, "sites": [["C", "2a", 0.0545, 0.0043, 0.298], ["C", "2a", 0.0785, 0.1471, 0.3704], ["C", "2a", 0.0884, 0.8405, 0.9362], ["C", "2a", 0.1414, 0.4118, 0.6813], ["C", "2a", 0.1463, 0.7462, 0.2784], ["C", "2a", 0.2351, 0.6315, 0.3744], ["C", "2a", 0.2302, 0.1781, 0.7891], ["C", "2a", 0.2369, 0.8948, 0.326], ["C", "2a", 0.2614, 0.9455, 0.9024], ["C", "2a", 0.3038, 0.8701, 0.4645], ["C", "2a", 0.3794, 0.7105, 0.472], ["C", "2a", 0.3969, 0.8743, 0.8107], ["C", "2a", 0.3963, 0, 0.0166], ["H", "2a", -0.0163, 0.812, 0.854], ["H", "2a", -0.0077, 0.8918, 1.0025], ["H", "2a", 0.0558, 0.7205, 0.6531], ["H", "2a", 0.0443, 0.03, 0.1993], ["H", "2a", 0.0901, 0.1271, 0.4697], ["H", "2a", 0.1709, 0.4102, 0.5838], ["H", "2a", 0.1596, 0.7402, 0.9772], ["H", "2a", 0.1903, 0.7146, 0.188], ["H", "2a", 0.1663, 0.884, 0.5172], ["H", "2a", 0.2206, 0.2071, 0.3498], ["H", "2a", 0.2856, 0.4497, 0.7354], ["H", "2a", 0.301, 0.8542, 0.7236], ["H", "2a", 0.2981, 0.0622, 0.0755], ["H", "2a", 0.3757, 0.9236, 0.2792], ["H", "2a", 0.3805, 0.6575, 0.5619], ["H", "2a", 0.4263, 0.9467, 0.5017], ["H", "2a", 0.4564, 0.7687, 0.8478], ["H", "2a", 0.464, 0.9053, 0.0687], ["H", "2a", 0.4596, 0.2028, 0.557], ["H", "2a", 0.4682, 0.443, 0.2068], ["H", "2a", 0.4757, 0.5707, 0.0088], ["O", "2a", 0.1353, 0.0674, 0.8438], ["O", "2a", 0.1917, 0.5017, 0.3729], ["O", "2a", 0.4222, 0.2012, 0.7968], ["N", "2a", 0.085, 0.2648, 0.7236]], "relaxed_in": "r²SCAN+rVV10", "starting_structure": "a measured one from the Crystallography Open Database"}, "values": {"gap_slope_with_pressure_meV_per_GPa": -18.3, "gap_slope_with_log_volume_eV": 0.19, "least_direct_gap_slope_with_log_volume_eV": 0.19, "hydrostatic_bulk_modulus_GPa": 10.5}, "ground_state": {"method": "r²SCAN+rVV10", "program": "dft", "energy_above_hull_meV_per_atom": 122, "band_gap_eV": 3.58, "magnetic_order": "none"}, "notes_on_the_results": {"notes": ["With 2% less and more volume (steps of 0.02 in ln V), and the shape and atoms relaxed, the pressure changes by +0.23 and −0.19 GPa, which is a bulk modulus of 10.5 GPa. Each 1% of volume changes a by 0.32%, b by 0.31% and c by 0.38%, and the angles too.", "The r²SCAN+rVV10 gap changes by −3 meV when squeezed and by +4 meV when stretched, so dE/d ln V is 0.19 eV and dE/dP is −18.3 meV per GPa.", "The gap stays direct, so the least direct gap has nearly the same slope.", "A slope of under 1 eV in the volume is within the method's error, so even its sign is unsure.", "The remaining notes are on the crystal's structure and ground state.", "Its volume ends 6% smaller than in the measured structure from which it began. The calculation leaves out thermal and zero-point expansion."]}, "run_times": {"this_property": ["r²SCAN+rVV10 relaxation in a fixed cell, 9 runs (76 atoms, 60 k-points): from 42 s (1 step) to 3.0 min (10 steps) on 16 vCPUs (Intel Xeon), summing to 17 min.", "r²SCAN+rVV10 single point with band energies, 3 runs (76 atoms, 16 k-points, bands at 49 k-points): 40 to 59 s each on 16 vCPUs (Intel Xeon), summing to 2.4 min.", "Together these used 5.2 vCPU-hours."]}}